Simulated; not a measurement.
{"series": "A molecule breaks one of a surface atom's bonds (the etchant: HF; the proton's relay: none; the surface: amorphous SiO₂ with 4.1 OH per nm²; the site: 3; the atom's end groups at first: F; the kind of bond: one to the solid; the earlier steps' gas: HF)", "what_changes": "the number of earlier steps on that atom", "about": "These values are gathered from the members' own records, and the series may have further members that aren't given here. A pair of members is compared in the methods that have both. The methods disagree on it if two put it in opposite orders, each by more than any stated margin, and it's otherwise too close to tell if one is within that margin. Signs are counted likewise. A percentage is null where the mean size is within the margin. Agreement between methods doesn't show that they're right.", "quantities": [{"quantity": "the barrier from the lowest earlier minimum on the surface to the saddle, in eV", "methods_and_checks": ["Plane-wave PAW DFT on slabs in the DFT code, with no zero-point terms. A learned potential proposed the structures, r²SCAN+rVV10 converged them, and any other method is a single point on those. Where 17 saddles from the same search were set against experiments, mostly for small molecules on silicon and metals, r²SCAN+rVV10's energy from the gas was off by 0.38 eV on average (70% of their mean size), and too low in 16. Against seven measured activation energies of eliminations from silanes, halodisilanes and germanes in the gas, r²SCAN+rVV10 with zero-point terms was off by 0.18 eV on average (8%), and missed our mark on the changes between like reactions (0.28 eV off, or about 100% of their mean size). On those molecules ωB97M-V (7%) and CCSD(T) (5%) met our marks. The highest step of one atom's removal didn't predict the measured activation energies of eight whole etches of Si and SiO₂, and missed our mark. Three of those, all by halogens or their atoms, had a stage for which no path to a stable product was found, and the other five were off by 0.8 eV on average (about 80%). RPBE has no dispersion term, so can put a state that dispersion binds, as it does a large adsorbed molecule, far too high. The methods' agreement is therefore also counted without it. A value “on a cluster” is a hybrid's on the slab, corrected to the named method on a cluster that is cut from it, and so isn't independent of that hybrid's."], "members": [{"member": "0, (*O)₃SiF, bond to *O (a back bond)", "note": "Its own record lists a doubt.", "r²SCAN+rVV10": 1.29, "CCSD(T) on a cluster": 1.44, "HSE06-D3(BJ)": 1.31, "rev-vdW-DF2": 1.19, "RPBE": 1.16, "ωB97M-V": 1.34}, {"member": "1, (*O)₂SiF₂, bond to *O (a back bond)", "note": "Its own record lists a doubt.", "r²SCAN+rVV10": 1.46, "CCSD(T) on a cluster": 1.63, "HSE06-D3(BJ)": 1.55, "rev-vdW-DF2": 1.45, "RPBE": 1.47, "ωB97M-V": 1.51}, {"member": "2, (*O)SiF₃, bond to *O (a back bond)", "note": "Its own record lists a doubt.", "r²SCAN+rVV10": 1.38, "CCSD(T) on a cluster": 1.55, "HSE06-D3(BJ)": 1.49, "rev-vdW-DF2": 1.41, "RPBE": 1.54, "ωB97M-V": 1.43}], "agreement": {"margin": 0.03, "all methods but CCSD(T) on a cluster and RPBE": {"on_each_member's_sign": {"agree": 3, "disagree": 0}, "on_each_pair's_order": {"agree": 3, "disagree": 0}}, "all methods": {"on_each_member's_sign": {"agree": 3, "disagree": 0}, "on_each_pair's_order": {"agree": 2, "disagree": 1}}, "HSE06-D3(BJ) against r²SCAN+rVV10": {"on_each_member's_sign": {"agree": 3, "disagree": 0}, "on_each_pair's_order": {"agree": 3, "disagree": 0}, "mean_difference": 0.0733, "mean_absolute_difference_as_percent_of_the_mean_size": 5.3, "mean_absolute_difference_in_changes_between_members_as_percent_of_their_mean_size": 52.9}, "rev-vdW-DF2 against r²SCAN+rVV10": {"on_each_member's_sign": {"agree": 3, "disagree": 0}, "on_each_pair's_order": {"agree": 3, "disagree": 0}, "mean_difference": -0.0267, "mean_absolute_difference_as_percent_of_the_mean_size": 3.4, "mean_absolute_difference_in_changes_between_members_as_percent_of_their_mean_size": 76.5}, "ωB97M-V against r²SCAN+rVV10": {"on_each_member's_sign": {"agree": 3, "disagree": 0}, "on_each_pair's_order": {"agree": 3, "disagree": 0}, "mean_difference": 0.05, "mean_absolute_difference_as_percent_of_the_mean_size": 3.6, "mean_absolute_difference_in_changes_between_members_as_percent_of_their_mean_size": 0.0}, "CCSD(T) on a cluster against r²SCAN+rVV10": {"on_each_member's_sign": {"agree": 3, "disagree": 0}, "on_each_pair's_order": {"agree": 3, "disagree": 0}, "mean_difference": 0.163, "mean_absolute_difference_as_percent_of_the_mean_size": 11.9, "mean_absolute_difference_in_changes_between_members_as_percent_of_their_mean_size": 11.8}, "RPBE against r²SCAN+rVV10": {"on_each_member's_sign": {"agree": 3, "disagree": 0}, "on_each_pair's_order": {"agree": 2, "disagree": 1}, "mean_difference": 0.0133, "mean_absolute_difference_as_percent_of_the_mean_size": 7.3, "mean_absolute_difference_in_changes_between_members_as_percent_of_their_mean_size": 170.6}}}, {"quantity": "the largest rise on the whole way from the reactants to the products, any desorption included, in eV", "methods_and_checks": ["Plane-wave PAW DFT on slabs in the DFT code, with no zero-point terms. A learned potential proposed the structures, r²SCAN+rVV10 converged them, and any other method is a single point on those. Where 17 saddles from the same search were set against experiments, mostly for small molecules on silicon and metals, r²SCAN+rVV10's energy from the gas was off by 0.38 eV on average (70% of their mean size), and too low in 16. Against seven measured activation energies of eliminations from silanes, halodisilanes and germanes in the gas, r²SCAN+rVV10 with zero-point terms was off by 0.18 eV on average (8%), and missed our mark on the changes between like reactions (0.28 eV off, or about 100% of their mean size). On those molecules ωB97M-V (7%) and CCSD(T) (5%) met our marks. The highest step of one atom's removal didn't predict the measured activation energies of eight whole etches of Si and SiO₂, and missed our mark. Three of those, all by halogens or their atoms, had a stage for which no path to a stable product was found, and the other five were off by 0.8 eV on average (about 80%). RPBE has no dispersion term, so can put a state that dispersion binds, as it does a large adsorbed molecule, far too high. The methods' agreement is therefore also counted without it. A value “on a cluster” is a hybrid's on the slab, corrected to the named method on a cluster that is cut from it, and so isn't independent of that hybrid's."], "members": [{"member": "0, (*O)₃SiF, bond to *O (a back bond)", "note": "Its own record lists a doubt.", "r²SCAN+rVV10": 1.29, "CCSD(T) on a cluster": 1.44, "HSE06-D3(BJ)": 1.31, "rev-vdW-DF2": 1.19, "RPBE": 1.16, "ωB97M-V": 1.34}, {"member": "1, (*O)₂SiF₂, bond to *O (a back bond)", "note": "Its own record lists a doubt.", "r²SCAN+rVV10": 1.46, "CCSD(T) on a cluster": 1.63, "HSE06-D3(BJ)": 1.55, "rev-vdW-DF2": 1.45, "RPBE": 1.47, "ωB97M-V": 1.51}, {"member": "2, (*O)SiF₃, bond to *O (a back bond)", "note": "Its own record lists a doubt.", "r²SCAN+rVV10": 1.38, "CCSD(T) on a cluster": 1.55, "HSE06-D3(BJ)": 1.49, "rev-vdW-DF2": 1.41, "RPBE": 1.54, "ωB97M-V": 1.43}], "agreement": {"margin": 0.03, "all methods but CCSD(T) on a cluster and RPBE": {"on_each_member's_sign": {"agree": 3, "disagree": 0}, "on_each_pair's_order": {"agree": 3, "disagree": 0}}, "all methods": {"on_each_member's_sign": {"agree": 3, "disagree": 0}, "on_each_pair's_order": {"agree": 2, "disagree": 1}}, "HSE06-D3(BJ) against r²SCAN+rVV10": {"on_each_member's_sign": {"agree": 3, "disagree": 0}, "on_each_pair's_order": {"agree": 3, "disagree": 0}, "mean_difference": 0.0733, "mean_absolute_difference_as_percent_of_the_mean_size": 5.3, "mean_absolute_difference_in_changes_between_members_as_percent_of_their_mean_size": 52.9}, "rev-vdW-DF2 against r²SCAN+rVV10": {"on_each_member's_sign": {"agree": 3, "disagree": 0}, "on_each_pair's_order": {"agree": 3, "disagree": 0}, "mean_difference": -0.0267, "mean_absolute_difference_as_percent_of_the_mean_size": 3.4, "mean_absolute_difference_in_changes_between_members_as_percent_of_their_mean_size": 76.5}, "ωB97M-V against r²SCAN+rVV10": {"on_each_member's_sign": {"agree": 3, "disagree": 0}, "on_each_pair's_order": {"agree": 3, "disagree": 0}, "mean_difference": 0.05, "mean_absolute_difference_as_percent_of_the_mean_size": 3.6, "mean_absolute_difference_in_changes_between_members_as_percent_of_their_mean_size": 0.0}, "CCSD(T) on a cluster against r²SCAN+rVV10": {"on_each_member's_sign": {"agree": 3, "disagree": 0}, "on_each_pair's_order": {"agree": 3, "disagree": 0}, "mean_difference": 0.163, "mean_absolute_difference_as_percent_of_the_mean_size": 11.9, "mean_absolute_difference_in_changes_between_members_as_percent_of_their_mean_size": 11.8}, "RPBE against r²SCAN+rVV10": {"on_each_member's_sign": {"agree": 3, "disagree": 0}, "on_each_pair's_order": {"agree": 2, "disagree": 1}, "mean_difference": 0.0133, "mean_absolute_difference_as_percent_of_the_mean_size": 7.3, "mean_absolute_difference_in_changes_between_members_as_percent_of_their_mean_size": 170.6}}}, {"quantity": "the saddle's energy from the gas, in eV", "methods_and_checks": ["Plane-wave PAW DFT on slabs in the DFT code, with no zero-point terms. A learned potential proposed the structures, r²SCAN+rVV10 converged them, and any other method is a single point on those. Where 17 saddles from the same search were set against experiments, mostly for small molecules on silicon and metals, r²SCAN+rVV10's energy from the gas was off by 0.38 eV on average (70% of their mean size), and too low in 16. Against seven measured activation energies of eliminations from silanes, halodisilanes and germanes in the gas, r²SCAN+rVV10 with zero-point terms was off by 0.18 eV on average (8%), and missed our mark on the changes between like reactions (0.28 eV off, or about 100% of their mean size). On those molecules ωB97M-V (7%) and CCSD(T) (5%) met our marks. The highest step of one atom's removal didn't predict the measured activation energies of eight whole etches of Si and SiO₂, and missed our mark. Three of those, all by halogens or their atoms, had a stage for which no path to a stable product was found, and the other five were off by 0.8 eV on average (about 80%). RPBE has no dispersion term, so can put a state that dispersion binds, as it does a large adsorbed molecule, far too high. The methods' agreement is therefore also counted without it. A value “on a cluster” is a hybrid's on the slab, corrected to the named method on a cluster that is cut from it, and so isn't independent of that hybrid's."], "members": [{"member": "0, (*O)₃SiF, bond to *O (a back bond)", "note": "Its own record lists a doubt.", "r²SCAN+rVV10": 0.59, "CCSD(T) on a cluster": 0.84, "HSE06-D3(BJ)": 0.73, "rev-vdW-DF2": 0.6, "RPBE": 0.87, "ωB97M-V": 0.72}, {"member": "1, (*O)₂SiF₂, bond to *O (a back bond)", "note": "Its own record lists a doubt.", "r²SCAN+rVV10": 0.7, "CCSD(T) on a cluster": 0.98, "HSE06-D3(BJ)": 0.87, "rev-vdW-DF2": 0.76, "RPBE": 1.14, "ωB97M-V": 0.85}, {"member": "2, (*O)SiF₃, bond to *O (a back bond)", "note": "Its own record lists a doubt.", "r²SCAN+rVV10": 0.56, "CCSD(T) on a cluster": 0.85, "HSE06-D3(BJ)": 0.76, "rev-vdW-DF2": 0.68, "RPBE": 1.13, "ωB97M-V": 0.72}], "agreement": {"margin": 0.03, "all methods but CCSD(T) on a cluster and RPBE": {"on_each_member's_sign": {"agree": 3, "disagree": 0}, "on_each_pair's_order": {"agree": 2, "disagree": 0, "too_close_to_tell": 1}}, "all methods": {"on_each_member's_sign": {"agree": 3, "disagree": 0}, "on_each_pair's_order": {"agree": 1, "disagree": 0, "too_close_to_tell": 2}}, "HSE06-D3(BJ) against r²SCAN+rVV10": {"on_each_member's_sign": {"agree": 3, "disagree": 0}, "on_each_pair's_order": {"agree": 2, "disagree": 0, "too_close_to_tell": 1}, "mean_difference": 0.17, "mean_absolute_difference_as_percent_of_the_mean_size": 27.6, "mean_absolute_difference_in_changes_between_members_as_percent_of_their_mean_size": 42.9}, "rev-vdW-DF2 against r²SCAN+rVV10": {"on_each_member's_sign": {"agree": 3, "disagree": 0}, "on_each_pair's_order": {"agree": 2, "disagree": 0, "too_close_to_tell": 1}, "mean_difference": 0.0633, "mean_absolute_difference_as_percent_of_the_mean_size": 10.3, "mean_absolute_difference_in_changes_between_members_as_percent_of_their_mean_size": 78.6}, "ωB97M-V against r²SCAN+rVV10": {"on_each_member's_sign": {"agree": 3, "disagree": 0}, "on_each_pair's_order": {"agree": 2, "disagree": 0, "too_close_to_tell": 1}, "mean_difference": 0.147, "mean_absolute_difference_as_percent_of_the_mean_size": 23.8, "mean_absolute_difference_in_changes_between_members_as_percent_of_their_mean_size": 21.4}, "CCSD(T) on a cluster against r²SCAN+rVV10": {"on_each_member's_sign": {"agree": 3, "disagree": 0}, "on_each_pair's_order": {"agree": 2, "disagree": 0, "too_close_to_tell": 1}, "mean_difference": 0.273, "mean_absolute_difference_as_percent_of_the_mean_size": 44.3, "mean_absolute_difference_in_changes_between_members_as_percent_of_their_mean_size": 28.6}, "RPBE against r²SCAN+rVV10": {"on_each_member's_sign": {"agree": 3, "disagree": 0}, "on_each_pair's_order": {"agree": 1, "disagree": 0, "too_close_to_tell": 2}, "mean_difference": 0.43, "mean_absolute_difference_as_percent_of_the_mean_size": 69.7, "mean_absolute_difference_in_changes_between_members_as_percent_of_their_mean_size": 207.1}}}, {"quantity": "the adsorption energy, in eV", "methods_and_checks": ["Plane-wave PAW DFT on slabs in the DFT code, with no zero-point terms. A learned potential proposed the structures, r²SCAN+rVV10 converged them, and any other method is a single point on those. Where 17 saddles from the same search were set against experiments, mostly for small molecules on silicon and metals, r²SCAN+rVV10's energy from the gas was off by 0.38 eV on average (70% of their mean size), and too low in 16. Against seven measured activation energies of eliminations from silanes, halodisilanes and germanes in the gas, r²SCAN+rVV10 with zero-point terms was off by 0.18 eV on average (8%), and missed our mark on the changes between like reactions (0.28 eV off, or about 100% of their mean size). On those molecules ωB97M-V (7%) and CCSD(T) (5%) met our marks. The highest step of one atom's removal didn't predict the measured activation energies of eight whole etches of Si and SiO₂, and missed our mark. Three of those, all by halogens or their atoms, had a stage for which no path to a stable product was found, and the other five were off by 0.8 eV on average (about 80%). RPBE has no dispersion term, so can put a state that dispersion binds, as it does a large adsorbed molecule, far too high. The methods' agreement is therefore also counted without it. A value “on a cluster” is a hybrid's on the slab, corrected to the named method on a cluster that is cut from it, and so isn't independent of that hybrid's."], "members": [{"member": "0, (*O)₃SiF, bond to *O (a back bond)", "note": "Its own record lists a doubt.", "r²SCAN+rVV10": -0.69, "CCSD(T) on a cluster": -0.61, "HSE06-D3(BJ)": -0.59, "rev-vdW-DF2": -0.59, "RPBE": -0.29, "ωB97M-V": -0.62}, {"member": "1, (*O)₂SiF₂, bond to *O (a back bond)", "note": "Its own record lists a doubt.", "r²SCAN+rVV10": -0.76, "CCSD(T) on a cluster": -0.65, "HSE06-D3(BJ)": -0.68, "rev-vdW-DF2": -0.69}, {"member": "2, (*O)SiF₃, bond to *O (a back bond)", "note": "Its own record lists a doubt.", "CCSD(T) on a cluster": -0.69, "HSE06-D3(BJ)": -0.73, "rev-vdW-DF2": -0.74, "RPBE": -0.42, "ωB97M-V": -0.71}]}, {"quantity": "the reaction energy, in eV", "methods_and_checks": ["Plane-wave PAW DFT on slabs in the DFT code, with no zero-point terms. A learned potential proposed the structures, r²SCAN+rVV10 converged them, and any other method is a single point on those. Where 17 saddles from the same search were set against experiments, mostly for small molecules on silicon and metals, r²SCAN+rVV10's energy from the gas was off by 0.38 eV on average (70% of their mean size), and too low in 16. Against seven measured activation energies of eliminations from silanes, halodisilanes and germanes in the gas, r²SCAN+rVV10 with zero-point terms was off by 0.18 eV on average (8%), and missed our mark on the changes between like reactions (0.28 eV off, or about 100% of their mean size). On those molecules ωB97M-V (7%) and CCSD(T) (5%) met our marks. The highest step of one atom's removal didn't predict the measured activation energies of eight whole etches of Si and SiO₂, and missed our mark. Three of those, all by halogens or their atoms, had a stage for which no path to a stable product was found, and the other five were off by 0.8 eV on average (about 80%). RPBE has no dispersion term, so can put a state that dispersion binds, as it does a large adsorbed molecule, far too high. The methods' agreement is therefore also counted without it. A value “on a cluster” is a hybrid's on the slab, corrected to the named method on a cluster that is cut from it, and so isn't independent of that hybrid's."], "members": [{"member": "0, (*O)₃SiF, bond to *O (a back bond)", "note": "Its own record lists a doubt. It's to the lowest product found, which is at another bond or site than the path. The path's own is -1.13 eV in r²SCAN+rVV10.", "r²SCAN+rVV10": -1.66, "CCSD(T) on a cluster": -1.59, "HSE06-D3(BJ)": -1.54, "rev-vdW-DF2": -1.53, "RPBE": -1.3, "ωB97M-V": -1.61}, {"member": "1, (*O)₂SiF₂, bond to *O (a back bond)", "note": "Its own record lists a doubt. It's to the lowest product found, which is at another bond or site than the path. The path's own is -0.60 eV in r²SCAN+rVV10.", "CCSD(T) on a cluster": -0.54, "HSE06-D3(BJ)": -0.56, "rev-vdW-DF2": -0.58, "RPBE": -0.44, "ωB97M-V": -0.58}, {"member": "2, (*O)SiF₃, bond to *O (a back bond)", "note": "Its own record lists a doubt. It's to the lowest product found. The path's own is +0.05 eV in r²SCAN+rVV10.", "r²SCAN+rVV10": -0.13, "CCSD(T) on a cluster": -0.1, "HSE06-D3(BJ)": -0.02, "rev-vdW-DF2": -0.11, "RPBE": -0.26, "ωB97M-V": -0.11}]}]}